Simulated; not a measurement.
{"formula": "NpTeO6", "space_group": "R-3", "property": "band gap", "method": {"name": "HSE06, without phonons or spin–orbit coupling", "program": "dft", "known_error": "We have no test on such magnets, and in our tests on four magnetic dioxides of actinides HSE06 missed the measured gap by 0.3 eV on average."}, "notes": ["Whether the gap is direct is judged in the zone of the magnetic cell, which is twice as large as the crystal's primitive cell and folds its bands.", "Spin–orbit coupling, which is left out, splits a partly filled f shell, and may change this gap markedly.", "The remaining notes are on the crystal's structure and ground state.", "A partly filled 5f shell has several states in r²SCAN, and a calculation can end in one that is up to 0.1 eV per atom above the lowest, with another gap and another ranking of the magnetic orders.", "The ground state's moments on neptunium are the spins alone, without the orbital moments that spin–orbit coupling brings. The real moments on neptunium, and their order, may be quite different, or they may vanish.", "r²SCAN puts the filled 5f levels of neptunium too high and the empty ones too low, so the real gap may be much wider than r²SCAN's, as it was by 1.5 to 2 eV in our tests of three dioxides.", "r²SCAN can choose the wrong magnetic order, or give one to a crystal that really has none."], "structure": {"cell": {"a": 5.31, "c": 13.77}, "sites": [["Np", "3a", 0, 0, 0], ["Te", "3b", 0, 0, 0.5], ["O", "18f", 0.0127, 0.4071, 0.247]], "relaxed_in": "r²SCAN", "starting_structure": "a guess, made by putting other elements into another crystal's structure, and relaxing or resizing it with learned potentials"}, "values": {"band_gap_eV": 2.72, "gap_type": "indirect", "least_direct_gap_eV": 2.92, "band_gap_with_spin_orbit_eV": null}, "ground_state": {"method": "r²SCAN", "program": "dft", "energy_above_hull_meV_per_atom": 9, "band_gap_eV": 1.48, "band_gap_with_spin_orbit_eV": 1.35, "magnetic_order": "antiferromagnetic"}, "notes_on_the_results": {"notes": ["HSE06 with spin–orbit coupling isn't set up here for magnets. The change that the coupling makes in r²SCAN would leave a gap of 2.59 eV, but what it does to this partly filled shell there needn't hold in HSE06."]}, "run_times": {"this_property": ["HSE06 single point, 2 runs (16 atoms, 32 k-points, spin-polarised): 59 s to 2.0 min each on 16 vCPUs.", "PBEsol+U single point, 2 runs (16 atoms, 16 k-points, spin-polarised): 7 to 9 s each on 4 vCPUs (Intel Xeon).", "PBEsol+U search for the lowest filling of the orbitals (16 atoms, 16 k-points, spin-polarised, light settings): 5 s on 4 vCPUs (Intel Xeon).", "Together these used 50 vCPU-minutes."]}}